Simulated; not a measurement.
{"formula": "LaPd3Sb2", "space_group": "C2/m", "property": "Bader charges", "method": {"name": "r²SCAN, with Bader's analysis of the density", "program": "our DFT code", "known_error": "In our tests on over 100 crystals, our DFT code's and VASP's mean charges of an element differed by 0.01 e in the median, and by about 0.3 e at most, in perchlorates, where our DFT code's match a calculation with all the electrons."}, "notes": ["Sites are numbered by element in the order of the structure's list, and are given only where an element's atoms differ by 0.05 e or more.", "A Bader charge is not an oxidation state: in a salt it's usually smaller, and in an alloy it also counts how the atoms share the space.", "Our own script averages the atoms' charges, and gives any maximum of the density on a bond between two like atoms of a non-metal or metalloid to those atoms.", "Electrons between the atoms, as in an electride, count as an atom's unless the density has a maximum there.", "The values leave out spin–orbit coupling."], "values": {"mean_charges_e": {"La": 1.61, "Pd": -0.49, "Sb": -0.07}, "charges_of_unlike_sites_e": {"Pd1": -0.44, "Pd2": -0.43, "Pd3": -0.48, "Pd4": -0.62, "Pd5": -0.47, "Sb1": -0.06, "Sb2": 0.14, "Sb3": -0.28}, "mean_basin_volumes_Å3": {"La": 22.6, "Pd": 19.8, "Sb": 22.9}}, "structure": {"cell": {"a": 17.516, "b": 4.376, "c": 10.426, "beta": 106.4}, "sites": [["La", "2a", 0, 0, 0], ["La", "4i", 0.1586, 0, 0.7067], ["Pd", "2d", 0, 0.5, 0.5], ["Pd", "4i", 0.0472, 0, 0.3439], ["Pd", "4i", 0.2154, 0, 0.3839], ["Pd", "4i", 0.3319, 0, 0.0409], ["Pd", "4i", 0.3753, 0, 0.8035], ["Sb", "4i", 0.1991, 0, 0.1187], ["Sb", "4i", 0.3585, 0, 0.5449], ["Sb", "4i", 0.4697, 0, 0.2246]], "relaxed_in": "r²SCAN", "starting_structure": "a calculated one from the Alexandria database"}, "ground_state": {"method": "r²SCAN", "program": "our DFT code", "energy_above_hull_meV_per_atom": 0, "magnetic_order": "none"}, "run_times": {"this_property": ["Our DFT code, r²SCAN single point with Bader charges (18 atoms, 288 k-points): 29 s on 16 vCPUs (AMD EPYC)."]}}